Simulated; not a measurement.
{"material": "amorphous Si₈₄Ca₁₆ oxynitride with 72% N", "family": "silicate glasses and oxynitrides", "design": {"base": "Si", "second": "Ca", "second_percent": 16, "third": null, "third_percent": 0, "fourth": null, "fourth_percent": 0, "nitrogen": 72}, "nominal_atomic_percent": {"Ca": 6.8, "N": 41.4, "O": 16.1, "Si": 35.7}, "method": "One cell of this glass, which learned potentials quenched from the melt and DFT then relaxed. One cell's values scatter about the glass's. Springs kept the hot anions from pairing. So fast a quench leaves more disorder than a real glass has, and the composition may really crystallise or unmix. VASP then calculated the cells in r²SCAN+rVV10 at one k-point, without spin. A cell counts as relaxed if no force is over 0.15 eV/Å. A learned potential proposes how the ions follow a strain or a field, and directions in which it slides are pinned. That can leave one cell's modulus a fifth too high. The moduli are Voigt's averages, an upper bound. Neighbours are counted within 1.32 times the cation's usual distance to its three nearest anions, and their means are over the cations. The mean bond length averages each kind of bond's median. The formation energy is from the elements' crystals and molecules, whose runs had their own cutoff and k-meshes, with no correction. The electrons' responses are plain r²SCAN's. The spectrum is of independent electrons on a finer mesh, with the empty bands raised by HSE06's shift. Tauc's line is fitted where α is 30,000 to 200,000 per cm, and no gap is given where it ends well below the cells' lowest transitions. The index is at 633 nm, from ε∞ in a finite field, with that spectrum's dispersion.", "check_against_measurements": {"summary": "Against measurements on dense films and bulk glasses of oxides and oxynitrides, this method's mean error, and its root-mean-square error in a change, were: density 1% low and 5% (45 cases); Young's modulus 18% low and 21% (29 cases); index 1% high and 3% (34 cases); dielectric constant κ 3% low and 37% (76 cases); Tauc gap 13% low and 23% (31 cases, and 1 with no value). Over amorphous materials of all sorts, they were 1% high and 2% for 50 bond lengths, and 1% high and 13% for 53 coordination numbers. No formation energy or thermal conductivity was compared.", "properties": {"density": {"bar": "met", "least_change_taken_as_resolved": "12%"}, "Young's modulus": {"bar": "missed, with an error in a change of 21% (23% among films), against a bar of 11% and 64% for predicting no change", "least_change_taken_as_resolved": "26%"}, "refractive index": {"bar": "missed, with an error in a change of 4.1% among films, against a bar of 3.5% and 19% for predicting no change", "least_change_taken_as_resolved": "7%"}, "dielectric constant κ": {"bar": "missed, with an error in a change of 37% (45% among films), against a bar of 15% and 90% for predicting no change", "least_change_taken_as_resolved": "45%"}, "Tauc gap": {"bar": "missed, with an error in a change of 23%, against a bar of 9% and 39% for predicting no change", "least_change_taken_as_resolved": "26%"}, "mean bond length": {"bar": "missed, with an error in a change of 2.7% among films, against a bar of 2% and 22% for predicting no change", "least_change_taken_as_resolved": "4%"}, "mean coordination number": {"bar": "missed, with an error in a change of 13% (15% among films), against a bar of 10% and 69% for predicting no change", "least_change_taken_as_resolved": "17%"}}}, "atoms_in_the_cell": {"Ca": 7, "N": 42, "O": 16, "Si": 36}, "density_g_per_cm3": 2.881, "youngs_modulus_gpa": 164.364, "mean_coordination": 4.209, "mean_bond_length_angstrom": 1.875, "formation_energy_ev_per_atom": -1.616, "static_dielectric_constant": 8.281, "refractive_index": 1.915, "tauc_gap_ev": 4.14, "bulk_modulus_gpa": 113.092, "shear_modulus_gpa": 65.339, "electronic_dielectric_constant": 3.563, "hse06_gap_between_levels_at_gamma_ev": 3.254, "failures": [], "structure_from_the_learned_potential": {"cubic_cell_side_angstrom": 10.718, "positions_angstrom": {"Ca": [[7.663, 4.168, 9.169], [4.921, 6.31, 9.032], [0.121, 8.634, 10.535], [6.516, 4.972, 1.871], [0.953, 7.022, 3.84], [10.18, 9.842, 5.72], [2.393, 3.378, 6.322]], "N": [[9.184, 5.567, 0.241], [7.484, 7.274, 1.5], [9.731, 8.463, 2.985], [7.364, 9.758, 5.522], [2.781, 7.661, 8.263], [10.063, 5.398, 5.276], [6.482, 9.424, 10.662], [3.483, 2.631, 10.235], [8.479, 0.345, 3.121], [10.453, 0.737, 7.238], [8.583, 0.682, 9.795], [0.333, 0.157, 3.761], [2.342, 8.509, 0.289], [9.016, 6.376, 7.267], [5.833, 0.816, 3.79], [7.091, 1.581, 6.097], [2.765, 7.221, 5.233], [7.135, 6.37, 9.445], [4.719, 5.879, 3.403], [3.905, 10.426, 9.765], [0.476, 7.842, 6.359], [7.806, 7.018, 4.63], [4.956, 3.141, 5.569], [4.794, 5.497, 5.807], [9.193, 2.819, 4.496], [4.935, 0.342, 6.409], [1.878, 2.232, 2.372], [2.612, 1.298, 7.753], [1.151, 5.31, 7.46], [0.218, 4.453, 2.814], [5.465, 1.264, 0.955], [7.463, 4.389, 5.959], [3.099, 4.708, 1.458], [4.726, 9.255, 1.598], [0.147, 1.646, 9.607], [4.986, 6.685, 0.73], [2.748, 1.23, 4.889], [0.923, 3.944, 0.224], [1.243, 9.831, 8.971], [9.78, 2.228, 1.539], [8.663, 8.347, 9.504], [4.744, 3.202, 2.911]], "O": [[2.825, 4.163, 4.168], [2.559, 10.193, 2.603], [2.497, 9.651, 6.414], [7.094, 10.174, 8.135], [0.752, 6.467, 9.85], [10.196, 10.407, 1.076], [5.722, 4.346, 8.093], [6.801, 7.68, 7.146], [8.835, 2.768, 7.642], [7.281, 2.718, 2.544], [2.857, 7.421, 2.482], [2.941, 5.175, 9.476], [6.161, 3.741, 0.06], [5.356, 1.72, 9.015], [6.953, 8.977, 3.14], [5.277, 8.135, 5.076]], "Si": [[7.119, 10.403, 3.899], [5.899, 8.106, 1.035], [8.165, 7.857, 3.029], [5.783, 4.358, 6.519], [3.872, 6.212, 1.909], [8.426, 5.804, 5.724], [7.953, 7.259, 8.262], [8.727, 2.007, 2.933], [5.224, 2.505, 10.476], [1.892, 0.719, 3.488], [2.654, 4.046, 10.647], [5.775, 1.925, 2.501], [3.194, 0.366, 6.256], [4.316, 6.836, 4.876], [10.171, 4.156, 4.194], [8.213, 2.82, 6.044], [9.545, 1.451, 8.44], [6.801, 8.128, 5.552], [3.054, 8.92, 1.722], [6.616, 0.049, 6.746], [10.7, 6.291, 6.731], [9.896, 1.066, 0.201], [8.162, 6.9, 10.664], [5.475, 1.567, 5.315], [5.094, 10.385, 0.366], [1.02, 0.616, 8.371], [0.513, 3.144, 1.759], [2.176, 8.055, 6.551], [4.506, 4.378, 4.367], [3.732, 1.285, 9.064], [0.003, 5.273, 10.62], [1.927, 6.199, 8.654], [9.965, 10.149, 2.749], [3.054, 3.439, 2.667], [2.657, 9.153, 9.51], [7.732, 9.872, 9.608]]}}, "structure_relaxed_by_dft": {"cubic_cell_side_angstrom": 10.718, "positions_angstrom": {"Ca": [[7.678, 4.157, 9.166], [4.938, 6.3, 9.038], [0.118, 8.643, 10.549], [6.505, 4.978, 1.837], [0.968, 6.992, 3.861], [10.261, 9.841, 5.713], [2.443, 3.39, 6.341]], "N": [[9.188, 5.567, 0.266], [7.494, 7.285, 1.493], [9.736, 8.472, 2.995], [7.359, 9.765, 5.515], [2.774, 7.673, 8.26], [10.061, 5.383, 5.28], [6.488, 9.433, 10.676], [3.486, 2.641, 10.219], [8.47, 0.343, 3.101], [10.453, 0.743, 7.239], [8.573, 0.687, 9.797], [0.332, 0.181, 3.753], [2.338, 8.497, 0.293], [9.016, 6.355, 7.276], [5.835, 0.824, 3.785], [7.066, 1.584, 6.119], [2.772, 7.227, 5.239], [7.149, 6.366, 9.451], [4.713, 5.881, 3.414], [3.905, 10.424, 9.772], [0.477, 7.814, 6.354], [7.816, 7.013, 4.626], [4.945, 3.14, 5.571], [4.791, 5.499, 5.822], [9.192, 2.801, 4.497], [4.921, 0.323, 6.408], [1.877, 2.238, 2.37], [2.613, 1.289, 7.744], [1.16, 5.295, 7.474], [0.199, 4.461, 2.806], [5.465, 1.273, 0.947], [7.459, 4.375, 5.939], [3.1, 4.71, 1.461], [4.719, 9.25, 1.601], [0.141, 1.651, 9.604], [4.999, 6.684, 0.749], [2.76, 1.228, 4.883], [0.927, 3.939, 0.213], [1.244, 9.849, 8.994], [9.773, 2.237, 1.537], [8.668, 8.356, 9.502], [4.744, 3.209, 2.909]], "O": [[2.822, 4.157, 4.178], [2.544, 10.202, 2.591], [2.427, 9.664, 6.389], [7.089, 10.165, 8.135], [0.744, 6.475, 9.839], [10.194, 10.414, 1.07], [5.738, 4.348, 8.098], [6.822, 7.672, 7.132], [8.835, 2.772, 7.636], [7.282, 2.732, 2.546], [2.844, 7.414, 2.491], [2.954, 5.194, 9.492], [6.172, 3.74, 0.043], [5.355, 1.72, 9.001], [6.952, 8.972, 3.139], [5.284, 8.135, 5.079]], "Si": [[7.116, 10.405, 3.89], [5.906, 8.114, 1.043], [8.169, 7.853, 3.026], [5.782, 4.351, 6.518], [3.869, 6.213, 1.914], [8.421, 5.796, 5.729], [7.961, 7.257, 8.265], [8.727, 2.009, 2.935], [5.225, 2.507, 10.461], [1.892, 0.733, 3.482], [2.655, 4.053, 10.652], [5.776, 1.936, 2.496], [3.183, 0.357, 6.256], [4.323, 6.837, 4.88], [10.16, 4.15, 4.189], [8.209, 2.804, 6.04], [9.54, 1.453, 8.44], [6.816, 8.128, 5.54], [3.048, 8.917, 1.729], [6.607, 0.044, 6.747], [10.698, 6.263, 6.739], [9.884, 1.08, 0.2], [8.178, 6.903, 10.668], [5.451, 1.558, 5.313], [5.092, 10.387, 0.374], [1.022, 0.626, 8.374], [0.51, 3.15, 1.758], [2.171, 8.052, 6.554], [4.509, 4.383, 4.375], [3.727, 1.279, 9.062], [0.002, 5.27, 10.609], [1.931, 6.206, 8.658], [9.965, 10.156, 2.747], [3.056, 3.439, 2.671], [2.656, 9.155, 9.52], [7.731, 9.873, 9.61]]}}, "run_times": ["melt and quench on the learned potential PET-MAD-S 1.6 (with VASP's single points, to correct its pressure), 6 runs (97 to 101 atoms): 6,539 to 9,449 s each on 4 vCPUs (AMD EPYC).", "r²SCAN+rVV10 relaxation in VASP, 6 runs (97 to 101 atoms): 272 to 1,332 s each on 16 vCPUs (AMD EPYC, Intel Xeon).", "r²SCAN response to a field in VASP, 4 runs (97 to 101 atoms): 634 to 1,443 s each on 16 vCPUs (AMD EPYC, Intel Xeon).", "r²SCAN+rVV10 force constants in VASP, 4 runs (97 to 101 atoms): 523 to 775 s each on 16 vCPUs (AMD EPYC, Intel Xeon).", "r²SCAN+rVV10 elastic constants in VASP, 6 runs (97 to 101 atoms): 757 to 993 s each on 16 vCPUs (AMD EPYC, Intel Xeon).", "HSE06 levels in VASP, 4 runs (97 to 101 atoms): 93 to 197 s each on 16 vCPUs (AMD EPYC, Intel Xeon).", "r²SCAN optical spectrum in VASP, 4 runs (97 to 101 atoms): 432 to 641 s each on 16 vCPUs (AMD EPYC, Intel Xeon)."]}